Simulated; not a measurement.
{"formula": "Ba2RuO3", "space_group": "Immm", "property": "band gap", "method": {"name": "HSE06, without phonons or spin–orbit coupling", "program": "dft", "known_error": "In our one test on a magnet of a 4d or 5d metal HSE06's gap was about 2 eV wider than the measured one, and in 44 magnetic insulators of 3d metals it missed by 0.7 eV on average."}, "notes": ["Whether the gap is direct is judged in the zone of the magnetic cell, which is twice as large as the crystal's primitive cell and folds its bands.", "The remaining notes are on the crystal's structure and ground state.", "r²SCAN can choose the wrong magnetic order, or give one to a crystal that really has none."], "caution": "Some of these results are doubtful; see the notes after them.", "structure": {"cell": {"a": 3.923, "b": 4.001, "c": 13.444}, "sites": [["Ba", "4i", 0, 0, 0.3534], ["Ru", "2a", 0, 0, 0], ["O", "2b", 0, 0.5, 0.5], ["O", "4i", 0, 0, 0.1542]], "relaxed_in": "r²SCAN", "starting_structure": "a calculated one from the Open Quantum Materials Database"}, "values": {"band_gap_eV": 1.25, "gap_type": "direct", "least_direct_gap_eV": 1.25}, "ground_state": {"method": "r²SCAN", "program": "dft", "energy_above_hull_meV_per_atom": 87, "band_gap_eV": 0.15, "magnetic_order": "antiferromagnetic"}, "notes_on_the_results": {"notes": ["HSE06 can hold up moments and open a false gap in a compound of a 4d or 5d metal that is really a metal, as many ruthenates and molybdates are.", "The remaining notes are on the crystal's structure and ground state.", "In its magnetic order, a distortion strains the crystal by up to 1.4% and shifts atoms by up to 0.05 Å, which is averaged out in the structure that is given.", "The ground state leaves out spin–orbit coupling, which is strong on Ru, and can change or remove the moments, and with them the order and any gap."]}, "run_times": {"this_property": ["HSE06 single point with band energies (12 atoms, 36 k-points, bands at 6 k-points, spin-polarised): 53 s on 16 vCPUs (AMD EPYC)."]}}